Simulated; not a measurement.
{"formula": "CaAuAl", "space_group": "Pnma", "property": "barrier to an atom's migration", "of": {"atom": "Al", "mechanism": "interstitial", "path": "the easiest that leads in all three directions"}, "method": {"name": "r²SCAN in a supercell, on paths from nudged elastic bands in the learned potential PET-MAD", "program": "The DFT code, with UPET 0.3.1 and ASE 3.30 for the paths", "known_error": ""}, "notes": ["The barrier is the least energy, above the lowest form of one isolated interstitial, at which the hops that were found join into one network in three directions. The energy to make the interstitial, its binding to other defects, and zero-point motion are left out.", "The supercell has 48 atoms and repeats every 10.6 Å, with the crystal's lattice held. The interstitial is neutral, since the crystal is a metal.", "The potential's own figures and the hops' lengths come from structures that the learned potential PET-MAD relaxed and DFT didn't. The potential was trained on r²SCAN.", "The limiting hop is that of DFT's path, and needn't be the one that sets the potential's own barrier.", "The search follows a limited number of forms and hops, and can miss a lower path.", "Fixed settings of the search for hops, unless a run says otherwise: BFGS relaxes the defect's forms to 0.015 eV/Å or for 150 steps, whichever comes first. Each hop is first relaxed halfway along, in up to 5 of the roomiest ways past the atoms in between. Only hops that may bear on a barrier, and a few more, get a band, by one of those ways. Another way gets one only if its middle lies below that band's top, so a lower way can be missed. A band starts with 5 to 9 images between its ends, and has springs of 1 eV/Å² and the improved tangent. FIRE moves it to 0.3 eV/Å or for 25 steps, and then, with its top image climbing and looser limits for the others, to 0.04 eV/Å or for 80 steps. A band that passes a resting place is split there. A top image that hasn't settled is then moved on its own, by BFGS. A hop is given up if its ends relax to other places, if over 0.12 eV/Å is left on its top image, or if an atom jumps over 2.2 Å between images. In a larger cell BFGS relaxes each form and saddle to 0.01 eV/Å or for 110 steps, with a saddle kept from moving along its unstable mode, or along its band if none is found. It counts as lost there if its fastest atom's distance to one of its 4 nearest neighbours changes by over 0.3 Å. Any band still running 120 minutes into the search is stopped, and so is any relaxation at 180 minutes.", "Fixed settings of the denser bands in PET-MAD: up to 12 hops that still have no saddle, and may decide the easiest path or the barrier that was asked for, get such bands from two starts, and keep the lower. Those have 7 to 35 images between their ends, whatever number the run has set, and springs of 5 eV/Å². FIRE moves them whole for up to 250 steps, and only then do their top images climb, by BFGS. They are given up 220 minutes into the search, and in this potential the search's other two limits on time are 180 minutes longer than usual.", "Fixed settings of DFT's correction of a hop: it takes up to 10 quasi-Newton steps, which start from the potential's force constants and move no atom over 0.2 Å. They end once the next is predicted to change the energy by under 0.02 eV, or 0.06 after the last that is allowed, and that change is added. A saddle whose first forces reach 0.15 eV/Å (rms) is also tested by a step off it, if any step is left.", "The values leave out spin–orbit coupling."], "caution": "Some of these results are doubtful; see the notes after them.", "structure": {"cell": {"a": 7.286, "b": 4.511, "c": 7.758}, "sites": [["Ca", "4c", 0.0164, 0.25, 0.1808], ["Au", "4c", 0.2909, 0.25, 0.8839], ["Al", "4c", 0.1513, 0.25, 0.5662]], "relaxed_in": "r²SCAN", "starting_structure": "a calculated one from the Materials Project"}, "values": {"barrier_in_all_three_directions_eV": 1.0, "hops_calculated_in_DFT": [{"between": "form A and form B", "atoms_move_in_step": false, "atoms_move_by_Å": [3.37, 1.8], "saddle_above_the_lowest_form_eV": 0.78}, {"between": "form A and form A", "length_Å": 3.95, "direction": "in the ac plane", "saddle_above_the_lowest_form_eV": 0.83}, {"between": "form A and form B", "length_Å": 3.6, "saddle_above_the_lowest_form_eV": 1.0}, {"between": "form A and form B", "length_Å": 2.53, "saddle_above_the_lowest_form_eV": 1.0}, {"between": "form A and form B", "atoms_move_by_Å": [2.51, 1.8], "saddle_above_the_lowest_form_eV": 1.03}, {"between": "form A and form A", "atoms_move_in_step": false, "atoms_move_by_Å": [4.78, 1.8], "saddle_above_the_lowest_form_eV": 1.04}, {"between": "form B and form B", "length_Å": 4.91, "saddle_above_the_lowest_form_eV": 1.04}], "energy_above_the_lowest_form_eV": {"the form that turned up along a path": 0.0, "form A": 0.19, "form B": 0.68}, "neighbours_of_the_moving_atom": {"at_the_limiting_saddle": "1 Al at 2.46 Å and 2 Au at 2.46 to 2.53 Å", "nearest_other_atom_there": "Ca at 2.67 Å", "nearest_Al_there_had_they_not_moved": "1.90 Å"}, "by_the_learned_potential_alone": {"barrier_in_all_three_directions_without_size_correction_eV": 0.94, "energies_along_the_limiting_hop_without_size_correction_eV": [0.12, 0.35, 0.51, 0.62, 0.88, 0.52, 0.73, 1.1, 0.86], "limiting_hop_bows_by_Å": 1.8}}, "ground_state": {"method": "r²SCAN", "program": "dft", "energy_above_hull_meV_per_atom": 0, "magnetic_order": "none"}, "notes_on_the_results": {"notes": ["As the potential relaxes it in this supercell, without DFT, the interstitial can rest in several forms. The lowest turned up only along one of the paths, and is at (0.21, 0.75, 0.45), with 1 Au at 2.40 Å and 3 Al at 2.60 to 2.69 Å (1 atom of Au has moved 1.9 Å). Form A, which is 0.12 eV higher, is at (0.12, 0.75, 0.15), with 2 Au at 2.43 to 2.80 Å and 1 Al at 2.47 Å. Form B, which is 0.86 eV higher, is at (0.27, 0.25, 0.19), with 3 Au at 2.46 to 2.65 Å, 3 Al at 2.64 to 3.00 Å and 2 Ca at 2.70 Å.", "For 1 of the other forms, DFT's energy is that of a structure which the potential relaxed and DFT didn't, since DFT's forces on it were already small.", "The barrier isn't corrected for the strain between the defect and its periodic copies, which is often worth 0.1 eV. The potential's correction, from a cell of 288 atoms (18.8 Å), wasn't applied, since not every form and saddle could be followed into that cell. With the larger cell's energies, the potential's own barrier would go from 0.94 to 0.88 eV. No elastic band was run there, and its forms and saddles were only relaxed again, so one of them may have turned into another.", "In the potential, and before any correction for the cell's size, the limiting hop has a resting place on the way, 0.58 eV below the saddle.", "On the potential's interstitial and saddle, r²SCAN found forces of 0.07 eV/Å (rms). Relaxing them in r²SCAN moved atoms by up to 0.06 Å. That took 1 step for the interstitial and 1 step for the saddle.", "Of 30 candidate hops, the potential has a finished band for 24. The search dropped 1 of the 30 beforehand, for lying over about 5 eV halfway or for sliding to another resting place. With no correction for the cell's size, it has the limiting hop's top at 1.10 eV. The lowest hops that this calculation left to the potential are one from form A to form B, of 3.88 Å, with its top at 1.27 eV; one from form A to form B, in which 2 atoms move, but not in step, by 3.93 and 2.49 Å, at 1.41 eV; one from form A to form B, in which 2 atoms move, but not in step, by 2.95 and 2.51 Å, at 1.41 eV. Those with no finished band include one from form A to form A, in which 2 atoms move, by 2.95 and 1.80 Å, whose roughly relaxed middle lies at 1.36 eV.", "The easiest path, which crosses the crystal along b, takes 0.77 eV, by a calculation that rests partly on structures which only the potential relaxed.", "In the supercell the potential has 0.85 eV for the saddle that limits its own easiest path, and on the same structures, with no atom moved, a second potential, PET-OMat, has 0.77 eV."]}, "run_times": {"this_property": ["The learned potential PET-MAD, relaxations and nudged elastic bands for an interstitial's hops, then single points of the smaller cell in PET-OMat (49 atoms, at least 24 paths, minima and saddles relaxed again with 289 atoms): 1.7 h on 16 vCPUs (AMD EPYC).", "The learned potential PET-MAD, finite-difference Hessian to precondition DFT's steps, 10 runs (49 atoms): 29 to 52 s each on 4 vCPUs (AMD EPYC), summing to 6.9 min.", "r²SCAN single point, 19 runs (49 atoms, 4×4×4 k-mesh): 53 s to 1.9 min each on 16 vCPUs (AMD EPYC), summing to 28 min.", "Together these used 35 vCPU-hours."]}}